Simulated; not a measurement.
{"formula": "La4Ti3O12", "space_group": "P-1", "property": "elastic stiffness", "method": {"name": "r²SCAN, from the stresses under strains of about 1% with the atoms relaxed, at 0 K", "program": "dft", "known_error": "In our tests of r²SCAN on semiconductors and insulators without moments, the bulk modulus was typically 6% from the measured one (167 crystals), and the shear modulus 4%, mostly too high (57)."}, "notes": ["The constants are the independent ones, in Voigt's notation, with x along a and y in the plane of a and b.", "The first three moduli are a polycrystal's, as Hill's means of Reuss's and Voigt's bounds, and they give the sound speeds and the Debye temperature. The hydrostatic bulk modulus is a single crystal's, in the limit of zero pressure. The minimum conductivity is Cahill's estimate of what vibrations alone would carry in the same solid fully disordered, at high temperature, and isn't the crystal's.", "An elastically stable crystal can still have unstable vibrations.", "The remaining notes are on the crystal's structure and ground state.", "The gap in r²SCAN is typically 20 to 30% too narrow, by our tests."], "caution": "The crystal's structure or ground state is in some doubt; see the notes after the results.", "structure": {"cell": {"a": 5.537, "b": 5.646, "c": 7.913, "alpha": 91.42, "beta": 90.72, "gamma": 90.51}, "sites": [["La", "2i", 0.0113, 0.5392, 0.2678], ["La", "2i", 0.4891, 0.069, 0.2729], ["Ti", "1a", 0, 0, 0], ["Ti", "1b", 0, 0, 0.5], ["Ti", "1e", 0.5, 0.5, 0], ["O", "2i", 0.0777, 0.0104, 0.7569], ["O", "2i", 0.176, 0.2864, 0.4653], ["O", "2i", 0.2194, 0.2765, 0.0457], ["O", "2i", 0.2731, 0.7849, 0.0469], ["O", "2i", 0.2837, 0.8242, 0.4575], ["O", "2i", 0.412, 0.5158, 0.7732]], "relaxed_in": "r²SCAN", "starting_structure": "a calculated one from the Materials Project"}, "values": {"bulk_modulus_GPa": 130, "shear_modulus_GPa": 70.4, "young_modulus_GPa": 179, "poisson_ratio": 0.27, "elastically_stable": true, "elastic_constants_GPa": {"C11": 238, "C12": 89.0, "C13": 98.6, "C22": 166, "C23": 83.9, "C33": 248, "C44": 80.9, "C55": 75.6, "C66": 75.5, "C14": 5.2, "C15": 1.0, "C16": 4.3, "C24": -3.6, "C25": 2.4, "C26": 4.7, "C34": -8.7, "C35": 8.2, "C36": -1.2, "C45": -0.9, "C46": -6.6, "C56": 1.6}, "density_g_per_cm3": 5.99, "hydrostatic_bulk_modulus_GPa": 127, "bulk_modulus_bounds_GPa": [127, 133], "shear_modulus_bounds_GPa": [69.0, 71.8], "universal_anisotropy_index": 0.24, "bulk_over_shear_modulus": 1.85, "young_moduli_along_x_y_z_GPa": [175, 122, 188], "linear_compressibilities_along_x_y_z_per_TPa": [1.89, 4.04, 1.93], "longitudinal_sound_speed_km_per_s": 6.11, "transverse_sound_speed_km_per_s": 3.43, "mean_sound_speed_km_per_s": 3.82, "debye_temperature_K": 483, "minimum_lattice_thermal_conductivity_W_per_m_K": 1.3}, "ground_state": {"method": "r²SCAN", "program": "dft", "energy_above_hull_meV_per_atom": 84, "magnetic_order": "none"}, "notes_on_the_results": {"notes": ["The remaining notes are on the crystal's structure and ground state.", "Another structure of this formula, a measured one (COD 1526720) in space group R-3, lies 75 meV per atom below the crystal."]}, "run_times": {"this_property": ["r²SCAN relaxation in a fixed cell for the elastic constants, 13 runs (19 atoms, 72 k-points): from 8 s (1 step) to 69 s (5 steps) on 16 vCPUs, summing to 4.9 min."]}}